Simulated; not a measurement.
{"formula": "YH3", "space_group": "Fm-3m", "property": "plasma frequency and Fermi velocity", "method": {"name": "r²SCAN", "program": "The DFT code and BoltzTraP2 26.3.1", "known_error": "In our tests on 28 metals, its plasma frequencies missed the measured ones by 13% in the median and were mostly too high, most of all in the magnets Fe and FeSn, at 1.7 and 2.6 times the measured."}, "notes": ["BoltzTraP2 interpolated the bands from 455 irreducible k-points. The sums over the Fermi surface are at 300 K, without spin–orbit coupling. The plasma frequency is Drude's, unscreened. All electrons are taken to have one mean free path λ, which isn't calculated. Correlations that make electrons heavier are left out."], "caution": "Some of these results are doubtful; see the notes after them.", "structure": {"cell": {"a": 5.157}, "sites": [["Y", "4a", 0, 0, 0], ["H", "4b", 0.5, 0.5, 0.5], ["H", "8c", 0.25, 0.25, 0.25]], "relaxed_in": "r²SCAN", "starting_structure": "a calculated one from the Materials Cloud three-dimensional crystals database, as copied in the data set Massive Atomic Diversity"}, "values": {"plasma_frequency_eV": 1.49, "rms_fermi_velocity_1e5_m_per_s": 3.09, "resistivity_times_mean_free_path_1e-16_ohm_m2": 83.3}, "ground_state": {"method": "r²SCAN", "program": "dft", "energy_above_hull_meV_per_atom": 85, "magnetic_order": "none"}, "notes_on_the_results": {"notes": ["On their own k-mesh, these sums have 0.076 states per eV and atom at the Fermi level.", "In this method it has few carriers, whose number rests on a slight overlap of the bands, so these figures are only rough.", "The remaining notes are on the crystal's structure and ground state.", "The crystal lies 85 meV per atom above another structure of this formula, a measured one (COD 1527835) in space group P-3c1."]}, "run_times": {"this_property": ["r²SCAN single point with band energies, 5 runs (4 atoms, 11×11×11 k-mesh): from 5 s (bands at 84 k-points) to 6 s (bands at 320 k-points) on 4 vCPUs (AMD EPYC), summing to 27 s.", "BoltzTraP2, band interpolation and Boltzmann transport, 3 runs (4 atoms, 3 bands): from 5 s (84 irreducible k-points) to 9 s (455 irreducible k-points) on 4 vCPUs (AMD EPYC), summing to 19 s.", "Together these used 3.1 vCPU-minutes."]}}